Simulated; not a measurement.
{"formula": "Sr2MgWO6", "space_group": "C2/m", "property": "relaxed structure and formation energy", "method": {"name": "r²SCAN", "program": "dft", "known_error": "On oxides and halides in our tests, it missed measured formation enthalpies by 0.07 eV per atom and volumes by 1% on average. Its competing phases and elements may have used any of our builds. Put on one zero, their energies agreed within 0.13 meV per atom in nine of ten, but about one magnetic run in fifty ended in another state."}, "notes": ["A learned potential took the relaxation's first steps, and DFT finished it. No distortion of lower symmetry was looked for, except any that an order of spins or orbitals brings, so the crystal may be unstable against one.", "The values with spin–orbit coupling rest on a further run, with no atom moved. All the others leave it out.", "The hull is built from a list of measured and predicted phases of these elements, in the same method. Most of those were relaxed by a learned potential and then loosely by DFT, which in a few left the potential's cell as it was.", "In our tests the cohesive energies of 22 transition metals missed by 0.4 eV per atom on average, and a compound carries its elements' errors in proportion.", "A label such as O1 counts that element's sites, in the structure's order.", "The formation energy is relative to fcc Sr (ferromagnetic in r²SCAN, unlike the real metal; the moments lower that metal by about 8 meV per Sr atom), hcp Mg, bcc W and O₂ molecules.", "In a wide-gap oxide of Ti, V, Nb, Ta, Mo or W, the gap in r²SCAN is typically 0 to 15% below the measured edge of absorption, by our tests."], "structure": {"cell": {"a": 9.676, "b": 5.587, "c": 5.618, "beta": 125.43}, "sites": [["Sr", "4i", 0.2502, 0, 0.7478], ["Mg", "2a", 0, 0, 0], ["W", "2d", 0, 0.5, 0.5], ["O", "4i", 0.2593, 0, 0.2106], ["O", "8j", 0.0253, 0.2582, 0.2852]], "relaxed_in": "r²SCAN", "before_relaxation": {"source": "a calculated one from the Alexandria database", "space_group": "C2/m", "cell": {"a": 9.815, "b": 5.665, "c": 5.697, "beta": 125.4}, "sites": [["Sr", "4i", 0.2502, 0, 0.7464], ["Mg", "2a", 0, 0, 0], ["W", "2d", 0, 0.5, 0.5], ["O", "4i", 0.2592, 0, 0.2028], ["O", "8j", 0.0296, 0.2574, 0.2891]]}}, "values": {"formation_energy_eV_per_atom": -3.019, "energy_above_hull_meV_per_atom": 0, "cohesive_energy_eV_per_atom": 6.05, "band_gap_eV": 3.45, "gap_is_direct": false, "least_direct_gap_eV": 3.46, "density_g_per_cm3": 6.43, "volume_Å3_per_atom": 12.37, "magnetic_order": "none", "formation_energy_with_spin_orbit_eV_per_atom": -3.013, "band_gap_with_spin_orbit_eV": 3.43, "least_direct_gap_with_spin_orbit_eV": 3.44, "dimensions_of_bonding": 3, "is_polar": false, "nearest_neighbours_Å": {"W–O": 1.92, "Mg–O": 2.06, "Sr–O": 2.55}, "neighbours": {"Sr": "12 O at 2.55 to 3.07 Å [SrO₁₂ cuboctahedron]", "Mg": "6 O at 2.06 Å [MgO₆ octahedron]", "W": "6 O at 1.92 Å [WO₆ octahedron]", "O1": "1 W at 1.92 Å, 1 Mg at 2.06 Å and 4 Sr (1 at 2.55, 2 at 2.81 and 1 at 3.07 Å)", "O2": "1 W at 1.92 Å, 1 Mg at 2.06 Å and 4 Sr (2 at 2.65, 1 at 2.94 and 1 at 2.95 Å)"}, "shortest_distances_of_other_pairs_Å": {"Sr–W": 3.42, "Sr–Mg": 3.42, "Sr–Sr": 3.94, "Mg–W": 3.94}, "lowest_mixture_of_other_formulas": [{"formula": "Sr2WO5", "space_group": "C2/m", "share_of_atoms": 0.8, "formation_energy_eV_per_atom": -2.97, "structure_is_from": "our own calculations"}, {"formula": "MgO", "space_group": "Fm-3m", "share_of_atoms": 0.2, "formation_energy_eV_per_atom": -2.973, "structure_is_from": "the Materials Project"}], "energy_above_that_mixture_meV_per_atom": -48}, "measured": ["Measured on Sr2MgWO6 (I4/m): optical gap 3.6 eV (onset of absorption, approximate).", "Measured on Sr2MgWO6 (I4/m): optical gap 3.6 eV (at room temperature, from the onset of optical absorption)."], "notes_on_the_results": {"notes": ["Through its 12 O, Sr shares faces with 6 Sr, 4 Mg and 4 W, and corners with 12 Sr. Through its 6 O, Mg shares faces with 8 Sr, and corners with 6 W. Through its 6 O, W shares faces with 8 Sr, and corners with 6 Mg.", "Another structure of this formula, one from the Materials Project in space group I4/m, is level with the crystal, and has nearly the same volume.", "No moments survive from a start with parallel spins.", "The band gap is indirect, from a point near k = (0.37, 0, 0) to the zone-boundary point k = (1, 0, 0). The least direct gap lies at the zone-boundary point k = (1, 0, 0). Here k is in the reciprocal axes of the conventional cell."]}, "run_times": {"relaxation_and_ground_state": ["The learned potential PET-MAD, first guess at the structure, which DFT may not use (10 atoms): 10 s on 4 vCPUs (AMD EPYC).", "r²SCAN single point, 3 runs (10 atoms): from 6 s (48 k-points) to 17 s (300 k-points) on 4 vCPUs (AMD EPYC), summing to 34 s.", "r²SCAN relaxation (10 atoms, 4×4×4 k-mesh, 5 steps): 10 s on 4 vCPUs (AMD EPYC).", "r²SCAN single point with band energies, 2 runs (10 atoms, 4×4×4 k-mesh): 9 s (bands at 32 k-points) and 19 s (bands at 143 k-points) on 4 vCPUs (AMD EPYC).", "r²SCAN+SOC single point with band energies (10 atoms, 48 k-points, bands at 10 k-points): 11 s on 4 vCPUs (AMD EPYC).", "Together these used 6.2 vCPU-minutes."]}}